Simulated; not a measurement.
{"formula": "AcPdTeO6", "space_group": "P-31c", "property": "refractive index and optical absorption", "method": {"name": "r²SCAN by independent particles, moved to HSE06's gap, without excitons, local fields, phonons or spin–orbit coupling", "program": "dft", "known_error": "We have no test on magnets, and in our tests on 54 other crystals with direct gaps over 1.2 eV, it missed the refractive index measured below the gap by 3% on average."}, "notes": ["Spin–orbit coupling, which is left out, may change the gap and this spectrum.", "The onsets share the error of HSE06's gap. In our one test on a magnet of a 4d or 5d metal HSE06's gap was about 2 eV wider than the measured one, and in 44 magnetic insulators of 3d metals it missed by 0.7 eV on average.", "The remaining notes are on the crystal's structure and ground state.", "r²SCAN can choose the wrong magnetic order, or give one to a crystal that really has none."], "caution": "Some of these results are doubtful; see the notes after them.", "values": {"refractive_index_at_long_wavelengths": 2.09, "electronic_permittivity": 4.39, "refractive_index_at_589_nm": 2.28, "refractive_index_at_589_nm_by_polarisation": {"across c": 2.39, "along c": 2.06}, "birefringence_at_long_wavelengths": 0.215, "birefringence_at_589_nm": 0.453, "abbe_number": null, "onset_of_direct_absorption_at_1_per_μm_eV": 2.2, "onset_above_band_gap_eV": 0.09, "onset_of_direct_absorption_at_10_per_μm_eV": 2.71, "direct_absorption_at_589_nm_per_μm": 0, "efficiency_of_an_ideal_solar_cell_0.5_μm_thick_by_direct_absorption_percent": 13.6}, "structure": {"cell": {"a": 5.339, "c": 10.706}, "sites": [["Pd", "2c", "1/3", "2/3", 0.25], ["Ac", "2b", 0, 0, 0], ["Te", "2d", "2/3", "1/3", 0.25], ["O", "12i", 0.024, 0.3824, 0.6468]], "relaxed_in": "r²SCAN", "starting_structure": "a calculated one from the Alexandria database"}, "ground_state": {"method": "r²SCAN", "program": "dft", "energy_above_hull_meV_per_atom": 13, "magnetic_order": "antiferromagnetic"}, "notes_on_the_results": {"notes": ["Every transition is moved up by 1.37 eV, which makes the least direct gap 2.12 eV, as in HSE06. That is also its band gap.", "The transition across r²SCAN's least direct gap is forbidden or nearly so: its Kane energy 2|p|²/m is under 0.01 eV. The first transition at that point whose mean Kane energy is 1 eV or more lies 2.81 eV higher.", "Some polarisation reaches 1 per μm at 2.19 eV, and at 2.38 eV all of them do, a spread of 0.19 eV. By axis, it is first reached at 2.20 eV across c and 2.38 eV along c.", "Up to 9 eV, the mean ε₂, smoothed by 0.1 eV, has 5 peaks, of which the lowest in energy and the most prominent are 0.79 at 2.3 eV, 1.2 at 2.8 eV, 4.2 at 5.0 eV and 4.0 at 6.0 eV.", "The mean index doesn't rise from 656 nm to 486, where it is 2.20 and 2.19, so it has no Abbe number.", "The mean indices, the absorption, its onsets and the efficiency are from n and k averaged over the three principal polarisations, whose permittivities are the eigenvalues of the complex tensor. The electronic permittivity is the mean of those eigenvalues in the static limit, and so needn't be the mean index squared. At 589 nm the three polarisations have indices of 2.06, 2.27 and 2.51. The calculated state has less symmetry than the space group, so the principal polarisations aren't those that the space group singles out, and this spectrum is that of one domain. A figure across c is from ε averaged over that plane.", "Sunlight (AM1.5G) offers 12.2 mA/cm² above the band gap of 2.12 eV, of which a film 500 nm thick on a mirror, with no reflection at its front, absorbs 8.2. With only the radiative loss of a perfect absorber with that gap, a film's efficiency would be 13.6%. That is as uncertain as the absorption near the edge.", "The shift exceeds the gap that it corrects, so the strength of the absorption near the edge is uncertain. Where that absorption is strong, the index is uncertain too, even at long wavelengths. In a magnet one shift for all transitions is crude, and those within an ion's own shell, which colour many such crystals, are missing. Its magnetic order, with its orbitals, has less symmetry than the given structure, and so adds to any difference between polarisations. Domains, or warmth, would average that part out. If p, d or f levels of Te form a band edge, spin–orbit coupling mixes them, which can brighten a weak or forbidden transition, though not one that parity forbids, and can shrink the spread between polarisations.", "The order of its spins splits polarisations that the given structure makes alike, so the spread of the onsets is unsure, and the birefringence may owe something to that order.", "The remaining notes are on the crystal's structure and ground state.", "A distortion to a lower symmetry strains the crystal by up to 1.7% and shifts atoms by up to 0.09 Å, which is averaged out in the structure that is given.", "Without a U, the gap in r²SCAN of a compound with moments on an open d shell can be several times too narrow."]}, "run_times": {"this_property": ["HSE06 single point with band energies (36 atoms, 8 k-points, bands at 3 k-points, spin-polarised): 99 s on 32 vCPUs (Intel Xeon).", "r²SCAN single point with independent-particle optics, 2 runs (36 atoms, 72 k-points, spin-polarised): 2.0 min (1 k-point for the optics, 115 empty bands) and 57 min (179 empty bands, k·p interpolation between the k-points) on 16 vCPUs (Intel Xeon).", "Together these used 17 vCPU-hours."]}}